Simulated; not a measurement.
{"formula": "K2AgIn3Se6", "space_group": "C2/c", "property": "the gap in a hybrid made for molecules, with unscreened exchange at long range", "method": {"name": "a long-range corrected hybrid, starting from the crystal as relaxed in r²SCAN+rVV10", "program": "dft", "settings": {"hybrid": "LC-wPBE"}, "run_in": "LC-ωPBE", "as_run": ["The DFT code calculated the crystal as relaxed in r²SCAN+rVV10, with no atom moved, in LC-ωPBE, which has no exact exchange at short range and 100% at long range, on PBE."], "in_general": "CAM-B3LYP (Yanai et al., 2004) and LC-ωPBE (Vydrov and Scuseria, 2006) lack a crystal's screening. Spin–orbit coupling and zero-point motion are left out. Allowing for those, in our tests CAM-B3LYP's gaps were 1 to 3 eV too wide in semiconductors and main-group oxides, and LC-ωPBE's 4 to 5, reaching 5 and 7 with partly filled d shells. CAM-B3LYP was within about 1 eV in alkali halides and alkaline-earth fluorides. The DFT code gives the levels and the moments. Our own scripts find the band edges, taking levels between the k-mesh's points from a like hybrid of shorter range."}, "notes": ["The DFT code calculated the crystal as relaxed in r²SCAN+rVV10, with no atom moved, in LC-ωPBE, which has no exact exchange at short range and 100% at long range, on PBE."], "structure": {"cell": {"a": 11.674, "b": 11.668, "c": 21.268, "beta": 98.1}, "sites": [["K", "8f", 0.07, 0.1775, 0.0837], ["K", "8f", 0.1545, 0.4504, 0.4163], ["Ag", "4e", 0, 0.0628, 0.25], ["Ag", "4e", 0, 0.5667, 0.25], ["In", "8f", 0.0355, 0.1845, 0.8901], ["In", "8f", 0.2132, 0.4364, 0.6107], ["In", "8f", 0.247, 0.186, 0.75], ["Se", "8f", 0.046, 0.3345, 0.5375], ["Se", "8f", 0.0995, 0.4258, 0.1743], ["Se", "8f", 0.118, 0.0531, 0.6736], ["Se", "8f", 0.1396, 0.2018, 0.3262], ["Se", "8f", 0.1565, 0.0363, 0.9628], ["Se", "8f", 0.1563, 0.317, 0.8267]], "relaxed_in": "r²SCAN+rVV10", "starting_structure": "a calculated one from the Materials Project"}, "values": {"band_gap_by_LC-ωPBE_in_eV": 6.72}, "notes_on_the_results": {"notes": ["Band gap (LC-ωPBE): 6.72 eV, direct, at Γ. r²SCAN+rVV10's own gap is 1.58 eV, and direct."]}, "run_times": {"this_calculation": ["LC-ωPBE single point (48 atoms, 4 k-points): 11 min on 32 vCPUs (AMD EPYC)."]}}